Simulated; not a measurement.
{"formula": "Ti3V3Ir2", "space_group": "Pmm2", "property": "magnetic ground state among collinear orders", "method": {"name": "r²SCAN", "program": "dft", "known_error": "On metals of V to Ni other than oxides and halides in our tests, it told rightly whether a magnet has a net moment or is an antiferromagnet in 82 of 96, made strong magnets' net moments 14% too large on average, and gave moments to 13 of 22 that have no magnetic order. Its competing phases and elements may have used any of our builds. Put on one zero, their energies agreed within 0.13 meV per atom in nine of ten, but about one magnetic run in fifty ended in another state."}, "notes": ["The moments are spins alone, and a site's is that within a sphere whose radius is about 0.4 of its atom's shortest bond.", "A label such as Ti2 counts that element's sites, in the structure's order.", "The values with spin–orbit coupling rest on a further run, with no atom moved and the spins started along c. All the others leave it out.", "Plain r²SCAN's moments in the antiferromagnetic metals that we tested were about right where the measured ones are large, but 1 to 2 μB too high where those are about 2 μB or less. Plain r²SCAN also gives moments, small or large, to many metals that have no magnetic order."], "caution": "Some of these results are doubtful; see the notes after them.", "values": {"magnetic_order": "antiferromagnetic", "kind_of_order_is_decided_in_this_method": false, "net_moment_μB_per_formula_unit": 0.0, "site_moments_μB": {"Ti2": [0.29, -0.29], "V1": [0.52, -0.52]}, "with_spin_orbit": {"sizes_of_spin_moments_μB": {"Ti": {"from": 0.01, "to": 0.28}, "V": {"from": 0.02, "to": 0.56}}}, "without_it_on_the_same_k_points": {"sizes_of_spin_moments_μB": {"Ti": {"from": 0.01, "to": 0.29}, "V": {"from": 0.02, "to": 0.57}}}, "list_of_orders": [{"order": "spins opposed in all of the Ti2–V1 pairs at 2.98 Å, half of the Ti2–Ti2 pairs at 4.83 Å, all at 4.85 Å and all of the V1–V1 pairs at 4.85 Å (0.5 μB on only half of the V)", "energy_meV_per_magnetic_atom": -2.2}, {"order": "the ground state's order (spins opposed in all of the Ti2–V1 pairs at 2.98 Å, none of the Ti2–Ti2 pairs at 4.83 Å, none of the V1–V1 pairs at 4.83 Å, all of the Ti2–Ti2 pairs at 4.85 Å and all of the V1–V1 pairs at 4.85 Å)", "energy_meV_per_magnetic_atom": -2.2}, {"order": "spins opposed in all of the Ti2–Ti2 pairs at 4.83 Å and all at 4.85 Å (no moment on V)", "energy_meV_per_magnetic_atom": -1.3}, {"order": "parallel spins (no moment on V)", "energy_meV_per_magnetic_atom": 0}]}, "structure": {"cell": {"a": 4.822, "b": 4.934, "c": 4.868}, "sites": [["Ti", "1a", 0, 0, 0], ["Ti", "2h", 0.5, 0.2514, 0.2517], ["V", "1a", 0, 0, 0.5053], ["V", "2f", 0.2493, 0.5, 0.7531], ["Ir", "1b", 0, 0.5, 0.2552], ["Ir", "1c", 0.5, 0, 0.7485]], "relaxed_in": "r²SCAN", "starting_structure": "a calculated one from the Open Quantum Materials Database"}, "ground_state": {"method": "r²SCAN", "program": "dft", "energy_above_hull_meV_per_atom": 61}, "notes_on_the_results": {"notes": ["By their coarse meshes of k-points, the list's energies can be several meV off.", "The magnetic order is undecided, since the lowest states are too close to rank with confidence. One of them has a net moment of 0.5 μB per formula unit, and the values are for another. Spins are parallel out to 2.48 Å, and opposed in all of the Ti2–V1 pairs at 2.98 Å. The spins form (001) layers 1.2 to 3.6 Å apart, two up and two down. DFT often gives a metal weak moments that the real one lacks, so this one's may not be real.", "This is the lowest state found from 18 collinear starts. The list's distances and energies, per magnetic atom, are from rougher runs with fewer k-points, on the structure relaxed from parallel spins. With the two compared states relaxed and with the full k-points, this state lies 3.8 meV per magnetic atom below parallel spins. The list leaves out further states, from +0.7 up. The atoms that count as magnetic here are 2/3 of the Ti and 1/3 of the V."]}}